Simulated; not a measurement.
{"formula": "Ag2PbSnCl6", "space_group": "R3", "property": "refractive index and optical absorption", "method": {"name": "r²SCAN+rVV10 by independent particles, moved to HSE06's gap, without excitons, local fields, phonons or spin–orbit coupling", "program": "dft", "known_error": "In our tests on 54 crystals with direct gaps over 1.2 eV, it missed the refractive index measured below the gap by 3% on average, while Abbe numbers were about a quarter too high, and absorption near the edge was often only half the measured."}, "notes": ["If p, d or f levels of Pb form a band edge, spin–orbit coupling mixes them, which can brighten a weak or forbidden transition, though not one that parity forbids, and can shrink the spread between polarisations.", "The onsets share the error of HSE06's gap. In our tests on 56 compounds of Tl, Pb or Bi, HSE06 without spin–orbit coupling missed the measured gap by 0.5 eV on average, and was usually too wide.", "If this is a halide perovskite, its gap with the coupling is far too narrow: in our tests by 0.5 eV with germanium, and in static cubic cells by 1.1 to 2.1 with tin and 1.5 with lead.", "Coordinates of k are in the reciprocal axes of the conventional cell.", "The remaining notes are on the crystal's structure and ground state.", "r²SCAN+rVV10 puts Cu's and Ag's filled d levels too high, so such a compound's gap is typically 1 to 2 eV too narrow, and can close.", "With spin–orbit coupling a gap in r²SCAN+rVV10 is usually too narrow, so it needn't be nearer the real one than the gap without."], "caution": "Some of these results are doubtful; see the notes after them.", "values": {"refractive_index_at_long_wavelengths": 2.04, "electronic_permittivity": 4.16, "refractive_index_at_589_nm": 2.11, "refractive_index_at_589_nm_by_polarisation": {"across c": 2.13, "along c": 2.06}, "birefringence_at_long_wavelengths": 0.062, "birefringence_at_589_nm": 0.073, "abbe_number": 21, "onset_of_direct_absorption_at_1_per_μm_eV": 4.28, "onset_above_band_gap_eV": 0.02, "onset_of_direct_absorption_at_10_per_μm_eV": 4.48, "direct_absorption_at_589_nm_per_μm": 0, "efficiency_of_an_ideal_solar_cell_0.5_μm_thick_by_direct_absorption_percent": 0.0}, "structure": {"cell": {"a": 7.276, "c": 17.503}, "sites": [["Ag", "3a", 0, 0, 0], ["Ag", "3a", 0, 0, 0.4956], ["Pb", "3a", 0, 0, 0.2176], ["Sn", "3a", 0, 0, 0.7142], ["Cl", "9b", 0.0288, 0.3943, 0.7775], ["Cl", "9b", 0.031, 0.7322, 0.6133]], "relaxed_in": "r²SCAN+rVV10", "starting_structure": "a calculated one from the Alexandria database"}, "ground_state": {"method": "r²SCAN+rVV10", "program": "dft", "energy_above_hull_meV_per_atom": 47, "magnetic_order": "none"}, "notes_on_the_results": {"notes": ["Every transition is moved up by 0.90 eV, which makes the least direct gap 4.27 eV, as in HSE06. That is also its band gap, to within 0.02 eV.", "The transition across r²SCAN+rVV10's least direct gap, at a point near k = (0, 0.28, 0.39), is weak: its Kane energy 2|p|²/m is 0.08 eV, as a mean over polarisations (0.11 across c and 0.00 along c). The first transition at that point whose mean Kane energy is 1 eV or more lies 0.58 eV higher.", "Some polarisation reaches 1 per μm at 4.27 eV, and at 4.37 eV all of them do, a spread of 0.10 eV. By axis, it is first reached at 4.27 eV across c and 4.37 eV along c.", "Up to 11 eV, the mean ε₂, smoothed by 0.1 eV, has peaks of 4.1 at 4.9 eV, 6.2 at 7.0 eV and 4.6 at 8.7 eV.", "Spin–orbit coupling, which is left out, narrows the least direct gap by 0.62 eV, and may move the onsets by as much."]}, "run_times": {"this_property": ["HSE06 single point with band energies (10 atoms, 3×3×3 k-mesh, bands at 5 k-points): 43 s on 16 vCPUs (Intel Xeon).", "r²SCAN+rVV10 single point with independent-particle optics (10 atoms, 4×4×4 k-mesh, 103 bands, k·p interpolation between the k-points): 62 s on 4 vCPUs (Intel Xeon).", "r²SCAN+rVV10 single point with independent-particle optics (10 atoms, 4×4×4 k-mesh, 1 k-point for the optics, 22 empty bands): 42 s on 4 vCPUs (Intel Xeon).", "Together these used 18 vCPU-minutes."]}}